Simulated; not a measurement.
{"formula": "C15H10F3NO2", "space_group": "P2_1", "property": "effective masses", "method": {"name": "r²SCAN+rVV10 without spin–orbit coupling or phonons, as the bare bands' conductivity masses, averaged over each edge's carriers at 300 K", "program": "The DFT code and BoltzTraP2 26.3.1", "known_error": "We have no test on crystals of molecules or on bands as narrow as its electrons', whose masses depend strongly on the functional, and whose real carriers often hop as small polarons."}, "notes": ["A carrier's mass is the harmonic mean over directions.", "The distance to the next band is the least at one k-point, among the states within 0.1 eV of the edge.", "Values are capped at 50 mₑ. A heavier mass is only rough, and the interpolation's noise can make it far too light.", "Coordinates of k are in the reciprocal axes of the conventional cell.", "The remaining notes are on the crystal's structure and ground state.", "In a crystal of molecules, the gap in r²SCAN+rVV10 was typically 35 to 45% narrower than by G₀W₀ in our tests."], "values": {"electron_mass_mₑ": 6.7, "electron_masses_by_direction_mₑ": {"at 2° from c": 3.4, "along b": 8.9, "at 2° from the normal to the bc plane": 24}, "electron_density_of_states_mass_mₑ": 8.5, "effective_density_of_conduction_states_at_300_K_per_cm3": 6.2e+20, "conduction_bottom_at": "near k = (0.5, 0.2, 0)", "distance_to_the_next_conduction_band_eV": 0.0, "hole_mass_mₑ": 2.7, "hole_masses_by_direction_mₑ": {"at 2° from c": 1.6, "along b": 2.0, "at 2° from the normal to the bc plane": "over 50"}, "hole_density_of_states_mass_mₑ": 3.8, "effective_density_of_valence_states_at_300_K_per_cm3": 1.8e+20, "valence_top_at": "Γ", "distance_to_the_next_valence_band_eV": 0.09}, "structure": {"cell": {"a": 8.556, "b": 5.58, "c": 12.506, "beta": 99.79}, "sites": [["C", "2a", 0.017, 0, 0.0975], ["C", "2a", 0.0315, 0.5358, 0.2819], ["C", "2a", 0.0289, 0.6865, 0.8398], ["C", "2a", 0.0839, 0.3426, 0.2184], ["C", "2a", 0.071, 0.4021, 0.5946], ["C", "2a", 0.0874, 0.8897, 0.3939], ["C", "2a", 0.1381, 0.7039, 0.3358], ["C", "2a", 0.1322, 0.0607, 0.7131], ["C", "2a", 0.1753, 0.9664, 0.0923], ["C", "2a", 0.1821, 0.2378, 0.6449], ["C", "2a", 0.1977, 0.7187, 0.8396], ["C", "2a", 0.2443, 0.3022, 0.2129], ["C", "2a", 0.2892, 0.1185, 0.1504], ["C", "2a", 0.3453, 0.2531, 0.6139], ["C", "2a", 0.4515, 0.0722, 0.8901], ["H", "2a", 0.0742, 0.3848, 0.9463], ["H", "2a", 0.109, 0.5402, 0.5439], ["H", "2a", 0.1708, 1.0226, 0.4317], ["H", "2a", 0.211, 0.821, 0.0443], ["H", "2a", 0.2626, 0.6912, 0.3303], ["H", "2a", 0.3363, 0.4119, 0.2589], ["H", "2a", 0.3805, 0.2315, 0.8977], ["H", "2a", 0.4141, 0.0939, 0.1473], ["H", "2a", 0.4499, 0.947, 0.9566], ["H", "2a", 0.4267, 0.6216, 0.1135], ["O", "2a", 0.3027, 0.5985, 0.8935], ["O", "2a", 0.3962, 0.9552, 0.7874], ["N", "2a", 0.2366, 0.9072, 0.777], ["F", "2a", 0.3409, 0.3913, 0.5246], ["F", "2a", 0.3997, 0.0384, 0.5874], ["F", "2a", 0.4573, 0.3529, 0.6898]], "relaxed_in": "r²SCAN+rVV10", "starting_structure": "a measured one from the Crystallography Open Database"}, "ground_state": {"method": "r²SCAN+rVV10", "program": "dft", "energy_above_hull_meV_per_atom": 326, "magnetic_order": "none"}, "notes_on_the_results": {"notes": ["Holes, whose edge lies at Γ: 1.61 mₑ at 2° from c, 2.05 along b and 59 at 2° from the normal to the bc plane, with a harmonic mean of 2.67. Their density-of-states mass, with all bands and valleys, is 3.78 mₑ. At the edge's own wavevector, the next band lies 0.36 eV lower. Among the states within 0.1 eV of the edge, that vertical distance falls to about 0.09 eV."]}, "run_times": {"this_property": ["r²SCAN+rVV10 single point with band energies, 7 runs (62 atoms, 18 k-points): from 19 s (bands at 33 k-points) to 7.7 min (bands at 320 k-points) on 16 vCPUs, summing to 19 min.", "BoltzTraP2, band interpolation and Boltzmann transport (62 atoms, 6 bands, 551 irreducible k-points): 18 s on 4 vCPUs (AMD EPYC).", "Together these used 5.1 vCPU-hours."]}}